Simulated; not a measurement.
{"formula": "YCoRu", "space_group": "Imma", "property": "altermagnetism and spin splitting", "method": {"name": "r²SCAN", "program": "The DFT code and BoltzTraP2 26.3.1", "known_error": "Its classing of a given order agreed with a second analysis for all 137 antiferromagnets in our tests, and r²SCAN overstated the largest splitting by 40% in the one metal that we set against photoemission (Yang et al., arXiv:2405.12575)."}, "notes": ["The remaining notes are on the crystal's structure and ground state.", "r²SCAN puts the magnetic metals Cr, Fe and Co too low in energy beside many of their compounds, so one that has been made can seem unstable, most of all where that element is among its competing phases.", "r²SCAN can give a metal moments that are too large, or that the real one lacks, and can choose the wrong order."], "structure": {"cell": {"a": 5.237, "b": 5.36, "c": 7.167}, "sites": [["Y", "4e", 0, 0.25, 0.6209], ["Co", "4a", 0, 0, 0], ["Ru", "4c", 0.25, 0.25, 0.25]], "relaxed_in": "r²SCAN", "starting_structure": "a calculated one from the Alexandria database"}, "values": {"is_altermagnet": true, "largest_spin_moment_within_a_sphere_μB": 1.67, "wave_type": "d", "mean_splitting_in_the_top_1_eV_of_filled_states_eV": 0.224, "mean_splitting_in_the_bottom_1_eV_of_empty_states_eV": 0.17, "largest_splitting_in_those_filled_states_eV": 0.98, "largest_spin_polarisation_of_a_current_percent": 73, "is_clearly_below_other_sorts_of_order": null, "best_other_order_less_best_altermagnet_meV_per_magnetic_atom": 19}, "ground_state": {"method": "r²SCAN", "program": "dft", "energy_above_hull_meV_per_atom": 7, "magnetic_order": "antiferromagnetic"}, "notes_on_the_results": {"notes": ["In the calculated order, spins are opposed in all of the Co–Co pairs at 2.68 Å. The real crystal's pattern can be another.", "It is an altermagnet, of d-wave type. No translation or inversion takes one spin's atoms to the other's, but a twofold rotation does. So the two spins' bands are split, with a sign that changes across two surfaces through Γ. Of the orders that were searched, the best that isn't an altermagnet lies 19 meV per Co higher. An order that alternates from cell to cell is no altermagnet. For each of the 4 distinct ways to double the cell, the one that is most like this order was also run, with no atom moved from this order's own relaxed structure. The lowest of those, which alternates across the (101) planes, lies 71 meV per Co higher. The energy that is given for the best other order counts the lowest of the doubled cells too.", "The splittings leave out spin–orbit coupling, and are between each band and the same band of the other spin at its k-point. A mean splitting is over a mesh of 1,009 k-points that is skewed to keep off the planes where symmetry allows no splitting. The largest splitting found in the top 1 eV of the filled states is 0.98 eV, between −0.50 and +0.48 eV from the Fermi level, at a point near k = (0, 0.47, 0.33). Bands are paired in order of energy, which understates a splitting where they cross. By BoltzTraP2, at 300 K and with one relaxation time for both spins, a current is polarised by up to 73%, one way along [0 1 1] and the other way along [0 1 −1]. Here k is in the reciprocal axes of the conventional cell."]}, "run_times": {"this_property": ["r²SCAN single point with band energies (6 atoms, 10×10×10 k-mesh, bands at 504 k-points, spin-polarised): 15 s on 16 vCPUs (AMD EPYC).", "BoltzTraP2, band interpolation and Boltzmann transport for one spin (6 atoms, 8 bands, 544 irreducible k-points): 5 s on 16 vCPUs (AMD EPYC).", "r²SCAN single point, 5 runs (spin-polarised): from 10 s (6 atoms, 8×8×8 k-mesh) to 33 s (12 atoms, 256 k-points) on 16 vCPUs (AMD EPYC), summing to 1.8 min.", "Together these used 34 vCPU-minutes."]}}